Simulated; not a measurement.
{"formula": "MoRhP", "space_group": "Pnma", "property": "plasma frequency and Fermi velocity", "method": {"name": "r²SCAN", "program": "The DFT code and BoltzTraP2 26.3.1", "known_error": "In our tests on 28 metals, its plasma frequencies missed the measured ones by 13% in the median and were mostly too high, most of all in the magnets Fe and FeSn, at 1.7 and 2.6 times the measured."}, "notes": ["BoltzTraP2 interpolated the bands from 1469 irreducible k-points. The sums over the Fermi surface are at 300 K, without spin–orbit coupling. The plasma frequency is Drude's, unscreened. All electrons are taken to have one mean free path λ, which isn't calculated. Correlations that make electrons heavier are left out."], "values": {"plasma_frequency_eV": 2.36, "rms_fermi_velocity_1e5_m_per_s": 2.93, "resistivity_times_mean_free_path_1e-16_ohm_m2": 27.4, "lowest_plasma_frequency_eV": 1.89, "highest_plasma_frequency_eV": 2.98, "resistivity_times_mean_free_path_along_best_axis_1e-16_ohm_m2": 17.2, "resistivity_times_mean_free_path_along_worst_axis_1e-16_ohm_m2": 44.5}, "structure": {"cell": {"a": 5.947, "b": 3.919, "c": 6.978}, "sites": [["Mo", "4c", 0.0332, 0.25, 0.1638], ["Rh", "4c", 0.1374, 0.25, 0.5725], ["P", "4c", 0.2488, 0.25, 0.8852]], "relaxed_in": "r²SCAN", "starting_structure": "a calculated one from the Materials Project"}, "ground_state": {"method": "r²SCAN", "program": "dft", "energy_above_hull_meV_per_atom": 16, "magnetic_order": "none"}, "notes_on_the_results": {"notes": ["The plasma frequency is 2.98 eV along b, 2.06 along a and 1.89 along c, with a root mean square of 2.36.", "The resistivity times λ is 17.2 × 10⁻¹⁶ Ω m² along b, 34.5 along a and 44.5 along c, with a harmonic mean of 27.4."]}, "run_times": {"this_property": ["r²SCAN single point with band energies, 8 runs (12 atoms, 280 k-points): from 7 s (bands at 90 k-points) to 19 s (bands at 735 k-points) on 16 vCPUs (AMD EPYC), summing to 1.8 min.", "BoltzTraP2, band interpolation and Boltzmann transport, 4 runs (12 atoms, 7 bands): from 4 s (90 irreducible k-points) to 15 s (1,469 irreducible k-points) on 4 vCPUs, summing to 27 s.", "Together these used 30 vCPU-minutes."]}}